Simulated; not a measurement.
{"formula": "Tl2ReF6", "space_group": "P-3m1", "property": "band gap", "method": {"name": "HSE06, without phonons or spin–orbit coupling", "program": "dft", "known_error": "In our one test on a magnet of a 4d or 5d metal HSE06's gap was about 2 eV wider than the measured one, and in 44 magnetic insulators of 3d metals it missed by 0.7 eV on average."}, "notes": ["Whether the gap is direct is judged in the zone of the magnetic cell, which is twice as large as the crystal's primitive cell and folds its bands.", "Excitations within a partly filled d shell can absorb light far below this gap.", "Spin–orbit coupling, which is left out, may change this gap.", "The remaining notes are on the crystal's structure and ground state.", "The magnetic orders were compared without spin–orbit coupling, which is strong on Re, and can change which is lowest.", "r²SCAN can choose the wrong magnetic order, or give one to a crystal that really has none."], "structure": {"cell": {"a": 6.037, "c": 4.738}, "sites": [["Tl", "2d", "1/3", "2/3", 0.3005], ["Re", "1a", 0, 0, 0], ["F", "6i", 0.1579, 0.8421, 0.7755]], "relaxed_in": "r²SCAN", "starting_structure": "a calculated one, made by putting other elements into a structure from the Materials Project or the Crystallography Open Database and relaxing it with the learned potential PET-OMat"}, "values": {"band_gap_eV": 4.04, "gap_type": "indirect, but nearly direct", "least_direct_gap_eV": 4.06, "band_gap_with_spin_orbit_eV": null}, "ground_state": {"method": "r²SCAN", "program": "dft", "energy_above_hull_meV_per_atom": 0, "band_gap_eV": 2.61, "band_gap_with_spin_orbit_eV": 2.27, "magnetic_order": "antiferromagnetic"}, "notes_on_the_results": {"notes": ["HSE06 with spin–orbit coupling isn't set up here for magnets. The change that the coupling makes in r²SCAN would leave a gap of 3.70 eV, but what it does to this partly filled shell there needn't hold in HSE06."]}, "run_times": {"this_property": ["HSE06 single point with band energies (18 atoms, 30 k-points, bands at 6 k-points, spin-polarised): 60 s on 16 vCPUs (AMD EPYC)."]}}